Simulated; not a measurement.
{"formula": "Ag2CdSiSe3S", "space_group": "Cm", "property": "orbital make-up of the electronic states", "method": {"name": "r²SCAN+rVV10, with Löwdin's projections of the states", "program": "our DFT code", "known_error": "In our tests on 61 crystals, our DFT code and VASP agreed within 0.05 eV on a centre and 1 point on a share nine times in ten, but another choice of orbitals often changes a share by 10 to 60% of itself, and typically moves a centre by 0.1 eV, or by 0.3 for an early metal's d and 0.7 for a metal's p."}, "notes": ["Our DFT code projects the states on free atoms' orbitals, made orthogonal by Löwdin's method, and our own script averages over energy, so counts and shares are approximate.", "A shell's centre is the mean energy of the middle 80% of its filled states, over all its element's atoms, and its marks are the means around their 10% and 90% points. Its count includes its share of the bonds, so a formally empty shell has one too.", "In our tests against measurement (in arXiv:1505.05245 and arXiv:2007.11150), r²SCAN put the d states of Zn and Cd 1.6 to 3.2 eV too high.", "Energies are from the valence-band top, and states are counted down to −12 eV, or −17 for Cd 4d, Si 3p, Se 4p and S 3p. A shell may have gaps between its marks, so its centre is a mean and needn't be a level. Weight in a distant band can pull a mark far out, and the centre too.", "The shares of the highest filled and the lowest empty state are means over any states that are degenerate with them. Those within 0.3 eV can differ, since a flatter band nearby can outweigh that state.", "These states are calculated without spin–orbit coupling, which would split Se 4p.", "The remaining notes are on the crystal's structure and ground state.", "r²SCAN+rVV10 puts Cu's and Ag's filled d levels too high, so such a compound's gap is typically 0.6 to 1.1 eV too narrow, and can close."], "caution": "Some of these results are doubtful; see the notes after them.", "structure": {"cell": {"a": 8.05, "b": 8.15, "c": 7.134, "beta": 123.7}, "sites": [["Ag", "4b", 0, 0.2306, 0], ["Cd", "2a", 0.5129, 0, 0.4841], ["Si", "2a", 1.0122, 0, 0.4836], ["Se", "2a", 0.671, 0, 0.2409], ["Se", "4b", 0.1158, 0.222, 0.7178], ["S", "2a", 0.1263, 0, 0.2756]], "relaxed_in": "r²SCAN+rVV10", "starting_structure": "a calculated one from the Open Quantum Materials Database"}, "values": {"filled_shells": {"Ag 4d": {"electrons_per_atom": 9.8, "centre_eV": -3.38, "lower_mark_eV": -4.6, "upper_mark_eV": -1.6}, "Cd 4d": {"electrons_per_atom": 10.0, "centre_eV": -8.66, "lower_mark_eV": -8.9, "upper_mark_eV": -8.3}, "Si 3p": {"electrons_per_atom": 2.2, "centre_eV": null, "lower_mark_eV": null, "upper_mark_eV": -2.5}, "Se 4p": {"electrons_per_atom": 4.8, "centre_eV": -3.0, "lower_mark_eV": -5.8, "upper_mark_eV": -0.7}, "S 3p": {"electrons_per_atom": 4.9, "centre_eV": -3.57, "lower_mark_eV": -6.3, "upper_mark_eV": -0.9}}, "shares_within_0.3_eV_of_the_valence_band_top_percent": {"Se 4p": 64, "Ag 4d": 22, "S 3p": 10, "Si 3p": 1, "the rest": 3}, "shares_within_0.3_eV_of_the_conduction_band_bottom_percent": {"Se 4p": 12, "Ag 4d": 2, "S 3p": 2, "the rest": 83}, "shares_of_the_highest_filled_state_percent": {"Se 4p": 70, "Ag 4d": 21, "S 3p": 8, "the rest": 1}, "shares_of_the_lowest_empty_state_percent": {"Se 4p": 7, "Ag 4d": 2, "the rest": 91}}, "ground_state": {"method": "r²SCAN+rVV10", "program": "our DFT code", "energy_above_hull_meV_per_atom": 43, "magnetic_order": "none"}, "notes_on_the_results": {"notes": ["Part of Si 3p lies far down, among the s bands, which pull its lower mark down to −13.5 eV, and can pull its centre too, which comes out at −6.82 eV, so neither is given as a value.", "The rest of the states lies in shells that aren't named, such as most elements' outer s, or in no orbital, as between the atoms. At the conduction-band bottom it is so large that the named shells are a poor description. Most metals' empty p shells aren't projected on, so their neighbours' counts and shares take in part of that weight."]}, "run_times": {"this_property": ["Our DFT code, r²SCAN+rVV10 single point with density of states (8 atoms, 180 k-points, 1,210-point k-mesh for the density of states): 32 s on 16 vCPUs (AMD EPYC)."]}}